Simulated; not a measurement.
{"material": "amorphous As₂₈Ge₂₃Se₃₂S₁₇", "family": "selector and phase-change alloys", "design": {"base": "Se", "second": "Ge", "second_percent": 23, "third": "S", "third_percent": 17, "fourth": "As", "fourth_percent": 28}, "nominal_atomic_percent": {"As": 28.0, "Ge": 23.0, "S": 17.0, "Se": 32.0}, "method": "One cell of this glass, which learned potentials quenched from the melt and DFT then relaxed. One cell's values scatter about the glass's. The melts were cooled under a load, which was chosen to bring six trial glasses near their measured densities. So fast a quench leaves more disorder than a real glass has, and the composition may really crystallise or unmix. VASP then calculated the cells in r²SCAN+rVV10 at one k-point, without spin. A cell counts as relaxed if no force is over 0.15 eV/Å. A learned potential proposes how the ions follow a strain or a field, and directions in which it slides are pinned. That can leave one cell's modulus a fifth too high. The moduli are Voigt's averages, an upper bound. Neighbours are counted within 0.4 Å of the sum of their covalent radii but not across four-membered rings, and their means are over the atoms. The mean bond length averages each kind of bond's median. The formation energy is from the elements' crystals and molecules, whose runs had their own cutoff and k-meshes, with no correction. The electrons' responses are plain r²SCAN's. The spectrum is of independent electrons on a finer mesh, with the empty bands raised by HSE06's shift. Tauc's line is fitted where α is 100,000 to 400,000 per cm. The index is at 1550 nm, from that spectrum alone. The index leaves out the defects' absorption, below the Tauc gap or under 0.25 eV in r²SCAN. A nearly gapless cell's index can be a fifth from the others'.", "check_against_measurements": {"summary": "Against measurements on chalcogenide films and glasses, this method's mean error, and its root-mean-square error in a change, were: density 3% low and 4% (32 cases, and 1 with no value); Young's modulus 14% low and 20% (32 cases); index 7% high and 11% (18 cases); dielectric constant κ 4% high and 24% (8 cases, and 2 with no value); Tauc gap 22% low and 29% (27 cases). Over amorphous materials of all sorts, they were 1% high and 2% for 50 bond lengths, and 1% high and 13% for 53 coordination numbers. Between like materials the Tauc gap did no better than predicting no change. There were too few cases to judge dielectric constant κ. No formation energy or thermal conductivity was compared.", "properties": {"density": {"bar": "met", "least_change_taken_as_resolved": "10%"}, "Young's modulus": {"bar": "missed, with an error in a change of 20%, against a bar of 13% and 44% for predicting no change", "least_change_taken_as_resolved": "22%"}, "refractive index": {"bar": "missed, with an error in a change of 11%, against a bar of 3.5% and 22% for predicting no change", "least_change_taken_as_resolved": "13%"}, "mean bond length": {"bar": "missed, with an error in a change of 2.7% among films, against a bar of 2% and 22% for predicting no change", "least_change_taken_as_resolved": "4%"}, "mean coordination number": {"bar": "missed, with an error in a change of 13% (15% among films), against a bar of 10% and 69% for predicting no change", "least_change_taken_as_resolved": "17%"}}, "failed": {"Tauc gap, between like materials": "an error in a change of 29%, against a bar of 9% and 24% for predicting no change"}}, "atoms_in_the_cell": {"As": 28, "Ge": 23, "S": 17, "Se": 32}, "density_g_per_cm3": 4.092, "youngs_modulus_gpa": 27.116, "mean_coordination": 2.72, "mean_bond_length_angstrom": 2.381, "formation_energy_ev_per_atom": -0.115, "static_dielectric_constant": 10.68, "refractive_index": 2.821, "tauc_gap_ev": 1.46, "bulk_modulus_gpa": 19.254, "shear_modulus_gpa": 10.715, "electronic_dielectric_constant": 7.814, "hse06_gap_between_levels_at_gamma_ev": 0.81, "failures": [], "structure_from_the_learned_potential": {"cubic_cell_side_angstrom": 13.992, "positions_angstrom": {"As": [[10.648, 10.37, 8.734], [10.577, 3.967, 4.341], [13.82, 2.417, 5.304], [7.852, 13.192, 3.452], [11.463, 3.701, 0.458], [3.609, 7.107, 7.123], [3.634, 3.512, 12.227], [10.341, 3.543, 12.2], [8.885, 13.416, 1.221], [9.199, 12.269, 11.554], [13.124, 7.093, 5.237], [12.725, 2.118, 7.528], [13.712, 2.87, 13.833], [8.798, 1.911, 1.036], [7.231, 10.854, 4.043], [4.261, 13.026, 9.032], [10.435, 4.957, 6.707], [8.881, 10.022, 10.408], [9.209, 9.783, 5.047], [13.785, 9.027, 1.385], [0.268, 5.331, 6.472], [12.508, 4.538, 8.026], [6.985, 13.361, 11.652], [3.505, 5.849, 11.18], [2.328, 2.315, 1.789], [12.8, 8.995, 6.785], [3.254, 7.041, 13.344], [2.846, 4.545, 0.346]], "Ge": [[3.973, 10.137, 0.498], [1.172, 13.697, 7.782], [6.792, 13.025, 0.08], [7.734, 3.096, 6.261], [13.579, 0.05, 4.663], [12.392, 13.135, 12.533], [11.863, 0.342, 10.347], [2.235, 2.213, 5.689], [5.89, 9.37, 8.508], [5.11, 11.903, 11.084], [9.075, 11.166, 7.068], [1.292, 6.63, 8.279], [7.566, 9.468, 2.065], [9.902, 6.549, 1.615], [4.799, 2.44, 8.162], [1.34, 11.592, 12.002], [10.062, 12.972, 4.427], [6.387, 2.419, 0.603], [1.238, 7.956, 4.275], [1.904, 11.401, 3.021], [6.532, 6.132, 0.976], [11.991, 9.916, 12.548], [5.843, 5.92, 7.591]], "S": [[4.059, 1.139, 9.852], [1.196, 13.523, 3.155], [1.205, 10.749, 0.986], [7.198, 7.557, 8.353], [1.325, 7.462, 2.1], [4.222, 9.233, 6.997], [3.182, 3.631, 7.178], [1.152, 10.165, 4.726], [6.363, 7.645, 2.623], [9.663, 13.683, 9.903], [10.963, 10.928, 4.254], [0.789, 4.828, 13.401], [9.272, 3.394, 7.839], [11.937, 2.632, 10.94], [8.849, 2.495, 4.435], [8.514, 5.616, 0.138], [9.34, 1.6, 12.875]], "Se": [[11.625, 0.343, 3.321], [5.918, 4.245, 9.274], [9.824, 8.915, 1.533], [1.242, 5.49, 10.331], [2.993, 0.039, 6.281], [9.492, 6.069, 3.879], [0.099, 2.925, 2.244], [13.814, 8.423, 13.059], [6.039, 3.259, 12.398], [6.305, 1.267, 6.75], [0.7, 13.747, 12.853], [4.949, 9.543, 10.676], [11.968, 6.03, 0.631], [0.546, 8.843, 8.455], [6.602, 5.081, 5.539], [6.614, 10.534, 0.097], [3.248, 6.693, 4.832], [3.698, 12.21, 12.977], [0.646, 1.701, 8.934], [10.845, 8.119, 7.871], [4.2, 11.363, 2.668], [5.633, 4.217, 2.046], [2.047, 12.074, 9.313], [3.431, 2.983, 3.794], [9.663, 13.437, 6.696], [6.838, 11.453, 7.895], [12.737, 11.332, 10.815], [13.379, 12.655, 6.609], [10.123, 8.609, 11.88], [5.612, 7.057, 13.008], [5.132, 0.476, 1.145], [11.707, 11.503, 0.275]]}}, "structure_relaxed_by_dft": {"cubic_cell_side_angstrom": 14.054, "positions_angstrom": {"As": [[10.623, 10.573, 8.825], [10.604, 3.934, 4.354], [13.954, 2.411, 5.241], [7.916, 13.259, 3.453], [11.55, 3.633, 0.391], [3.6, 7.102, 7.173], [3.604, 3.595, 12.498], [10.349, 3.561, 12.225], [8.968, 13.512, 1.218], [9.196, 12.282, 11.686], [13.179, 7.246, 5.383], [12.811, 2.079, 7.433], [13.843, 2.914, 13.784], [8.842, 1.953, 1.024], [7.278, 10.91, 3.967], [4.282, 13.175, 9.118], [10.502, 4.97, 6.731], [8.902, 10.05, 10.523], [9.198, 9.823, 5.111], [13.873, 9.035, 1.416], [0.245, 5.39, 6.494], [12.572, 4.484, 8.034], [7.015, 13.447, 11.745], [3.62, 5.895, 11.288], [2.426, 2.297, 1.664], [12.943, 9.119, 7.01], [3.231, 7.412, 13.139], [2.87, 4.648, 0.573]], "Ge": [[4.036, 10.147, 0.532], [1.195, 13.723, 7.749], [6.832, 13.124, 0.126], [7.736, 3.155, 6.303], [13.678, 0.05, 4.63], [12.501, 13.111, 12.527], [11.909, 0.316, 10.425], [2.307, 2.194, 5.599], [5.814, 9.441, 8.58], [5.104, 12.017, 11.179], [9.019, 11.239, 7.124], [1.307, 6.575, 8.368], [7.663, 9.496, 2.008], [9.938, 6.504, 1.564], [4.753, 2.505, 8.178], [1.446, 11.584, 12.114], [10.119, 13.007, 4.461], [6.417, 2.444, 0.664], [1.227, 8.021, 4.323], [1.927, 11.45, 3.029], [6.512, 6.169, 0.881], [12.074, 9.885, 12.616], [5.831, 5.967, 7.638]], "S": [[4.048, 1.235, 9.917], [1.205, 13.569, 3.11], [1.278, 10.73, 0.986], [7.115, 7.606, 8.515], [1.315, 7.463, 2.159], [4.183, 9.236, 7.032], [3.143, 3.644, 7.123], [1.078, 10.241, 4.72], [6.46, 7.691, 2.582], [9.738, 13.555, 9.941], [10.971, 10.933, 4.32], [0.87, 4.881, 13.498], [9.294, 3.452, 7.877], [11.837, 2.618, 10.835], [8.85, 2.507, 4.469], [8.536, 5.609, 0.086], [9.318, 1.623, 12.887]], "Se": [[11.689, 0.305, 3.334], [5.864, 4.292, 9.311], [9.926, 8.887, 1.574], [1.406, 5.31, 10.331], [3.024, 0.01, 6.245], [9.575, 6.049, 3.856], [0.119, 2.808, 2.114], [13.86, 8.361, 13.164], [6.039, 3.25, 12.533], [6.289, 1.338, 6.789], [0.732, 13.759, 12.864], [4.839, 9.668, 10.735], [12.028, 5.975, 0.614], [0.561, 8.78, 8.714], [6.677, 5.183, 5.591], [6.711, 10.629, 0.074], [3.217, 6.737, 4.85], [3.743, 12.318, 13.122], [0.633, 1.667, 8.892], [10.922, 8.286, 7.998], [4.225, 11.406, 2.744], [5.702, 4.276, 2.096], [2.089, 12.128, 9.298], [3.433, 3.076, 3.735], [9.636, 13.51, 6.721], [6.752, 11.522, 7.905], [12.877, 11.273, 10.871], [13.412, 12.74, 6.584], [10.194, 8.598, 11.921], [5.625, 7.269, 13.028], [5.185, 0.484, 1.258], [11.767, 11.481, 0.269]]}}, "run_times": ["melt and quench on a learned NEP in LAMMPS, and an anneal on PET-MAD-S 1.6, 6 runs (100 atoms): 725 to 844 s each on 4 vCPUs (Intel Xeon).", "r²SCAN+rVV10 relaxation in VASP, 6 runs (100 atoms): 315 to 1,589 s each on 16 vCPUs (AMD EPYC, Intel Xeon).", "r²SCAN response to a field in VASP, 4 runs (100 atoms): 1,253 to 3,720 s each on 16 vCPUs (AMD EPYC, Intel Xeon).", "r²SCAN+rVV10 elastic constants in VASP, 6 runs (100 atoms): 860 to 1,248 s each on 16 vCPUs (AMD EPYC, Intel Xeon).", "HSE06 levels in VASP, 4 runs (100 atoms): 137 to 263 s each on 16 vCPUs (AMD EPYC, Intel Xeon).", "r²SCAN optical spectrum in VASP, 4 runs (100 atoms): 447 to 887 s each on 16 vCPUs (AMD EPYC, Intel Xeon).", "r²SCAN+rVV10 force constants in VASP, 3 runs (100 atoms): 486 to 1,184 s each on 16 vCPUs (AMD EPYC)."]}